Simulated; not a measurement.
{"film": "amorphous In–Ga–Zn oxide (In:Ga:Zn = 2:1:2)", "defect": "one H in an oxygen vacancy", "method": "Plane-wave PAW DFT in VASP 6.6.1, with the potentials In_d, Ga_d_GW, Zn, O and H, at 450 eV, in a periodic amorphous cell of about 72 metal atoms, made self-consistent at the one k-point (¼, ¼, ¼). Each run begins with a rough one in PBEsol, which in a charged cell gives a BRMIX warning, as it starts from neutral atoms. Every run is a single point at a structure that r²SCAN relaxed in our DFT code, in a cell that a learned potential had quenched. A defect's structure is a minimum from a search about one site. It needn't be the lowest there, nor its charge the stable one. The cell has one defect for about 100 O, and a uniform background cancels any charge. Its O are matched to the perfect film's by the least movement, which also names any vacant site, and a distance from the defect is from the nearest of that site and its H. r²SCAN and LAK are meta-GGAs, and HSE06 is a screened hybrid. A shift is a core electron's binding energy, as XPS sees it, less its element's mean in the perfect cell. An initial-state shift has no hole, and is that of the depth of r²SCAN's 1s level, for the metals too. A shift with the hole comes from the cost in total energy of taking an electron from one atom's O 1s, In 3d, Ga 2p or Zn 2p shell and out of the cell, while the valence electrons relax, without spin, and the atoms and the other core electrons are held. That cost less the 1s level's depth is set against its mean over eight O, or two atoms of that metal, drawn at random from the perfect cell, and the difference is added to the initial-state shift. A defect's cell is aligned with the perfect one on the levels of the half of the atoms that lie furthest from the defect. The atoms described are any hydroxyl's O, the nearest metal to any H on metal and, where electrons are trapped, the nearby metal or pair of metals whose spheres gain most s electrons in r²SCAN. Beside an H, those must also match the metals that hold the electrons in our DFT code. If that leaves no O or no metal, the most changed one is added, which is that within 4 Å whose 1s level the defect moves most, up or down. In, Ga and Zn count as bonded to O within 2.65, 2.35 and 2.5 Å, and to H within 2.45, 2.2 and 2.25, and H to O within 1.3.", "film's_making": "The film is modelled by 7 cubic, periodic and stoichiometric cells of 161 atoms, with no surface and no hydrogen of their own. A learned potential cooled each from a melt, at 10 K/ps from 1,900 to 700 K, at no pressure. 1 more of this film's cells was dropped for beginning to crystallise. r²SCAN relaxed the cells to zero pressure, though a cube keeps a shear stress of about 1 GPa, and aged them: it put a vacancy (neutral, and +2) or a proton at each O, or a hydride beside each metal atom, relaxed, undid that and relaxed again, and kept any form that was over 0.04 eV lower with no O–O or metal–metal bond. A wider search can still find lower ones. A sputtered or ALD film isn't made so, and its structure may differ.", "known_errors": "An initial-state shift can have the wrong sign beside a defect: in our first 450 or so defects, r²SCAN's hole added 0.4 to 1.0 eV at a hydroxyl, and took 0.3 to 1.0 eV from a metal with trapped electrons, 0.2 ± 0.1 from a hydride's metal and 0.1 ± 0.2 from an O beside a vacancy. Beside a charged defect that was alone, with no free carriers, the shifts would be roughly 0.2 eV higher for each positive charge and lower for each negative one, which can be 100% of them, and that isn't added. The few drawn atoms leave the zero of the shifts with a hole unsure by about 0.04 eV, or 8% of a shift of 0.5 eV. In five defects' cells, a cutoff of 600 eV or four k-points moved r²SCAN's shifts by at most 0.01 eV, or 2% of their mean size. Between gases, such shifts were within about 5% of those of PySCF with all electrons, though each metal had only two or three gases. No larger cell was tried, and no second code has repeated a film.", "lab_check": "Against hydroxyls' measured O 1s shifts in eight crystalline hydroxides and oxyhydroxides, r²SCAN's were 14% (0.16 eV) off on average, mostly too small, which passes our bar of 25%. LAK's and HSE06's were 12% off. In amorphous InGaZnO₄, ZnGa₂O₄ and ZnAl₂O₄, seven separations of O 1s from a metal's line, less the same in that metal's own oxide, were 92% (0.23 eV) off in r²SCAN, which misses that bar, though the sources themselves scatter by 0.1 to 0.3 eV. The shifts of metal–metal bonds in GaSe and InSe had the right sign and were 33% too small, but are too few for a test. No shift at a vacancy or a hydride was checked.", "series": "XPS shifts: single H atoms in oxygen vacancies in amorphous In–Ga–Zn oxide (In:Ga:Zn = 2:1:2)", "cell": {"name": "cell 5, site 157", "atoms_with_no_defect": "In28 Ga14 Zn28 O91", "side_Å": 12.76, "film's_density_g/cm³": 6.03}, "charge": "−1", "hydrogen_is": "H on metal", "metals_about_the_vacant_site_in_the_perfect_film": "InGaZn", "atoms_within_4_Å_of_the_defect_or_described_below,_by_their_numbers_in_this_cell,_xyz_in_Å": "the vacant site: 0.72 0.98 3.33; H 160: 0.00 0.00 0.00; Ga 32: -1.17 0.41 -0.88; Zn 47: 0.61 1.52 1.74; O 78: -0.25 -0.10 2.21; In 23: 2.28 2.10 3.63; In 12: 0.72 -1.67 1.15; In 9: -0.36 -1.08 4.00; O 103: 0.53 -2.25 -0.93; O 106: 1.44 2.04 0.05; O 97: -0.54 1.16 -2.43; O 151: -2.09 -1.02 -1.75; O 137: -2.53 1.42 -0.25; O 102: -0.82 2.95 1.83; O 109: 3.53 0.46 4.45; O 107: 2.65 -1.06 1.26; Ga 35: -1.25 -2.65 -1.37; O 140: -1.50 -0.08 5.45; Zn 48: -1.35 3.51 3.63; O 152: 0.97 -1.60 5.52; Zn 51: 1.36 -1.53 -2.73; In 1: 1.06 2.51 -2.06; O 80: 0.53 1.78 -6.05; Ga 31: -1.26 1.56 6.24; O 131: 2.31 3.75 5.03; Zn 65: 3.52 -0.82 -0.43; O 156: 3.67 2.96 2.18; O 142: 2.98 -0.67 -2.25; O 145: -1.78 3.06 5.37; Zn 42: -2.71 2.31 1.46; O 138: -0.03 -2.76 2.73", "about_this_form": ["In r²SCAN this form's highest filled level lies over the conduction edge or within 0.3 eV of it, so in a larger cell the band may take its electrons.", "Its H is bonded as at charge +1, and metals nearby trap the two further electrons. Except in Ga-rich films with no In, such forms nearly always lie over their site's form at +1 in HSE06, even with the Fermi level at the conduction edge."], "atoms": [{"line": "O 1s of atom 78", "is": "the most changed O within 4 Å", "neighbours_(and_how_many_O_each_metal_has)": "Zn at 1.89 Å (3 O), In at 2.05 Å (5 O), In at 2.13 Å (5 O); H at 2.23 Å", "from_the_defect_Å": 1.83, "in_the_perfect_film": "Ga at 1.80 Å (4 O), Zn at 1.96 Å (4 O), In at 2.10 Å (5 O)", "moved_from_there_Å": 1.4, "initial-state_shift_in_r²SCAN_eV": -0.47, "of_which_the_change_from_the_perfect_film_eV": -0.67, "shift_with_the_hole_eV": {"r²SCAN": -0.66, "LAK": -0.71, "HSE06": -0.68}}, {"line": "Ga 2p of atom 32", "is": "the nearest metal to an H on metal", "neighbours": "O at 1.81, 1.83 and 1.91 Å; H at 1.52 Å; nearest metal In at 3.01 Å", "from_the_defect_Å": 1.52, "in_the_perfect_film": "O at 1.80, 1.83, 1.83 and 1.90 Å; nearest metal Zn at 2.95 Å", "moved_from_there_Å": 0.17, "initial-state_shift_in_r²SCAN_eV": 0.21, "of_which_the_change_from_the_perfect_film_eV": 0.15, "shift_with_the_hole_eV": {"r²SCAN": 0.1, "LAK": 0.09, "HSE06": 0.09}}, {"line": "In 3d of atom 23", "is": "a metal with a share of the trapped electrons", "neighbours": "O at 2.16, 2.19 and 2.21 Å; nearest metal Zn at 2.59 Å", "from_the_defect_Å": 1.94, "in_the_perfect_film": "O at 2.04, 2.09, 2.09 and 2.10 Å; nearest metal Zn at 3.18 Å", "moved_from_there_Å": 0.28, "s_electrons_gained_in_r²SCAN": 0.22, "initial-state_shift_in_r²SCAN_eV": 0.15, "of_which_the_change_from_the_perfect_film_eV": -0.35, "shift_with_the_hole_eV": {"r²SCAN": -0.37, "LAK": -0.38, "HSE06": -0.44}}], "other_atoms_within_4_Å": {"columns": "the atom (and its neighbours), its distance from the defect in Å, its initial-state shift in r²SCAN, and the change in that from the perfect film, in eV", "rows": ["Zn 47 (3 O, was 4 O) 1.68 0.32 0.43", "In 12 (5 O and 1 H, was 5 O) 2.15 0.10 0.31", "In 9 (5 O) 2.42 -0.34 -0.14", "O 103 (In2GaZn) 2.49 0.80 0.12", "O 106 (InGaZn) 2.50 -0.26 -0.05", "O 97 (In2Ga) 2.74 -0.08 -0.06", "O 151 (InGa2Zn) 2.91 0.88 0.04", "O 137 (Ga2Zn) 2.91 0.30 -0.10", "O 102 (GaZn3) 2.91 0.47 -0.04", "O 109 (In2Zn2) 3.07 0.28 -0.18", "O 107 (In2Zn) 3.12 -0.67 -0.03", "Ga 35 (4 O) 3.24 0.43 0.12", "O 140 (In2Ga) 3.25 -0.42 -0.02", "Zn 48 (4 O) 3.28 0.18 0.01", "O 152 (In2Zn) 3.40 -0.33 0.15", "Zn 51 (4 O) 3.41 0.43 0.25", "In 1 (5 O) 3.41 0.00 0.03", "O 80 (GaZn2) 3.48 -0.17 -0.07", "Ga 31 (4 O) 3.57 -0.63 -0.02", "O 131 (In3Zn) 3.62 0.09 -0.31", "Zn 65 (4 O) 3.64 -0.40 -0.01", "O 156 (InGaZn2) 3.73 0.07 -0.38", "O 142 (InZn2) 3.79 -0.23 0.04", "O 145 (InGaZn) 3.84 -0.30 0.01", "Zn 42 (4 O) 3.85 0.09 -0.12", "O 138 (In3) 3.87 -0.47 -0.14"]}, "initial-state_shifts_in_r²SCAN_of_the_cell's_90_O": {"mean_change_from_the_perfect_film_of_the_17_within_4_Å_eV": -0.1, "greatest_eV": {"here": 1.11, "at_the_same_sites_in_the_perfect_film": 1.16}, "number_over_+0.8_eV": {"here": 3, "at_the_same_sites_in_the_perfect_film": 4}}, "rough_addition_to_the_shifts_beside_the_defect_if_it_were_alone,_with_no_background_or_free_carriers,_as_a_point_charge_in_the_film's_calculated_static_permittivity_eV": -0.2, "mean_seconds_for_one_hole_on_16_vCPUs,_with_the_last_two_starting_from_r²SCAN's_orbitals": {"the start in PBEsol": 229, "r²SCAN": 411, "LAK": 609, "HSE06": 2683}, "run_times": ["r²SCAN ground state, with core levels and field gradients, in VASP, 2 runs (161 atoms): 564 to 824 s each on 16 vCPUs (AMD EPYC, Intel Xeon).", "single points with a core hole in r²SCAN, then LAK, then HSE06, in VASP, 3 runs (161 atoms): 3,413 to 4,891 s each on 16 vCPUs (AMD EPYC).", "LAK ground state, with core levels and field gradients, in VASP (161 atoms): 836 s on 16 vCPUs (Intel Xeon).", "HSE06 ground state, with core levels and field gradients, in VASP (161 atoms): 3,351 s on 16 vCPUs (Intel Xeon)."]}